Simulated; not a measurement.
{"property": "charge levels of a point defect", "host": "bulk 2H-WSe₂", "formula": "WSe2", "space_group": "P6_3/mmc", "defect": "Mo on a site of W", "symbol": "Mo_W", "method": "The defects' values and the gaps are calculated by DFT, and not measured. The main ones are the hybrid HSE06's, with r²SCAN's beside them where those were obtained. The program is the DFT code, a plane-wave PAW code, at 420 eV, with one mean-value k-point in each supercell. In every functional the cell is held at the measured lattice, and the host's sites and the distances between them are r²SCAN's. At each charge r²SCAN relaxed many starts in the small cell (sites, bonds made or broken, spins and random moves), and the best of those in the main cell. HSE06 then relaxed the best few at the charges that might be stable, with further starts where a carrier might settle on one atom. Charged cells have Kumagai and Oba's correction (Phys. Rev. B 89, 195205), by our own code, with the static permittivity. Band edges are the perfect crystal's in the same functional, a hybrid's from a coarse mesh plus r²SCAN's change to a fine one, and they aren't shifted to the measured gap. As a check of the size, r²SCAN's lowest structures were relaxed again in the large cell. There is no spin–orbit coupling, dispersion term or vibrational energy. Each run's spin is collinear and fixed. Open shells with no net spin were tried only on dangling bonds in a covalent crystal, or where some moments had turned over by themselves. Holes on separate anions were mostly tried only with parallel spins, so their net spin is undecided.", "known_error": "Against 60 measured levels of pairs, most of them in Si and none a deep one in an oxide, this method's HSE06 missed by 0.09 eV on average and by at most 0.42, so close levels or spins may be in the wrong order, and 14 of the 60 came out metastable or at or beyond a band's edge. Against 18 measured binding energies HSE06 missed by 0.21 eV on average and by at most 0.74, nearly always binding too strongly. Other functionals' values weren't checked against measurements. Levels in wide-gap oxides and nitrides are probably less sure, since they move with the share of exact exchange. The large cell moved about 95% of r²SCAN's levels and bindings by 0.09 eV or less, though it tends to move a layered host's further. Searching 61 defects again, with three times the random moves, found a lower state in HSE06 for 5 of them, by 0.2 to 0.5 eV, and at 7 of 183 stable charges.", "definitions": "Each charge has the lowest sites, shape and spin that were found for it, so a level may join states on unlike sites. Levels are thermodynamic. Stable charges, structures and unlabelled values are HSE06's. A level at or just beyond an edge is of a localised state, and may lie inside the real gap, above all where HSE06's is too narrow. Another functional's values are for the same charges, from its own valence band, and may lie outside its own gap. They're left out where no such state was obtained in it, or its lowest isn't counted. A state isn't counted if a carrier has over 30% of its weight spread on the far half of the atoms, so shallow, hydrogen-like levels are missing, and such a donor or acceptor shows as charged across the gap. Nor is one in which the host breaks down at an extreme charge, by joining its anions with more holes than the parts bring or by further atoms leaving their sites, though most that have a milder charge's shape do count, as do most pairs with v_O at +2. Such states weren't searched in full. A state's energy is its cell's less the perfect cell's, with its electrons exchanged at the valence band's top and no reservoir for its atoms. Its nearest atoms are in Å from its middle. An atom's moment is the spin in its share of the cell, which can be a neighbour's dangling bond's. A small v is a vacancy.", "notes_with_values_in_HSE06_unless_they_name_another_method": [], "band_gap_eV": {"HSE06": 1.45, "r2SCAN": 1.1}, "stable_charges_in_HSE06": [0], "charge_transition_levels": [], "states": [{"method": "HSE06", "charge": 0, "stable_for_fermi_levels_eV": [0.0, 1.45], "net_spin_μB": 0, "structure": "One Mo lies on a 6-fold site of W, with 6 Se at 2.51 Å.", "energy_eV": {"HSE06": 5427.427}, "of_which_Kumagai_Oba_correction_eV": 0, "nearest_atoms": ["Mo 0.00 0.00 0.00", "Se 0.00 -1.89 1.65", "Se -1.64 0.95 1.65", "Se 1.64 0.95 -1.65", "Se 0.00 -1.89 -1.65", "Se 1.64 0.95 1.65", "Se -1.64 0.95 -1.65", "W -1.64 -2.84 0.00", "W -3.28 0.00 0.00", "W 1.64 2.84 0.00", "W 3.28 0.00 0.00", "W -1.64 2.84 0.00", "W 1.64 -2.84 0.00"]}], "search": {"charges_tried": [-2, -1, 0, 1, 2], "r2SCAN_relaxations_in_the_small_cell": 241, "r2SCAN_relaxations_in_the_main_cell": 5, "HSE06_relaxations": 1}, "host_crystal": {"lattice": "measured (Schutte et al., Journal of Solid State Chemistry, 1987, doi:10.1016/0022-4596(87)90057-0), with the atoms relaxed in r²SCAN", "primitive_cell_Å": ["3.2820 0.0000 0.0000", "-1.6410 2.8423 0.0000", "0.0000 0.0000 12.9600"], "atoms_Å": ["W 0.0000 1.8949 3.2400", "W 1.6410 0.9474 9.7200", "Se 0.0000 1.8949 8.0526", "Se 1.6410 0.9474 4.9074", "Se 1.6410 0.9474 1.5726", "Se 0.0000 1.8949 11.3874"], "static_permittivity_in_r2SCAN_xx_yy_zz": [14.7, 14.7, 6.8], "supercells": {"small": {"atoms": 72, "nearest_image_Å": 11.4}, "main": {"atoms": 120, "nearest_image_Å": 13.1, "matrix": [[0, -4, 0], [1, 0, 1], [-5, -3, 0]], "k_point": [0.23, 0.27, 0.25]}, "large": {"atoms": 240, "nearest_image_Å": 18.3}}}, "run_times": ["search of many r²SCAN relaxations, four at a time, in the small cell, 5 runs (72 atoms): 575 to 2,633 s each on 16 vCPUs (AMD EPYC).", "r²SCAN relaxation, in the main cell, 6 runs: 88 to 200 s each on 8 vCPUs (AMD EPYC).", "HSE06 band edges, in the primitive cell (6 atoms): 15 s on 32 vCPUs (AMD EPYC).", "r²SCAN band edges, in the primitive cell, 2 runs (6 atoms): 6 to 10 s each on 32 vCPUs (AMD EPYC).", "HSE06 relaxation, in the main cell, 2 runs: 8 to 9 s each on one H100.", "r²SCAN relaxation, in the large cell, 2 runs: 6 to 8 s each on one H100."]}